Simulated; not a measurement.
{"formula": "BaMgPt", "space_group": "Pnma", "property": "relaxed structure and formation energy", "method": {"name": "r²SCAN", "program": "our DFT code", "known_error": "On alloys and other crystals with few anions or none in our tests, it missed measured formation enthalpies by 0.05 eV per atom and volumes by 1.5% on average. Its competing phases and elements may have used any of our builds. Put on one zero, their energies agreed within 0.13 meV per atom in nine of ten, but about one magnetic run in fifty ended in another state."}, "notes": ["A learned potential took the relaxation's first steps, and DFT finished it. No distortion of lower symmetry was looked for, except any that an order of spins or orbitals brings, so the crystal may be unstable against one.", "The values with spin–orbit coupling rest on a further run, with no atom moved. All the others leave it out. In our tests on six compounds, our DFT code and VASP differed by 0.01 eV per atom on average in the coupling's effect on the formation energy.", "The hull is built from a list of measured and predicted phases of these elements, in the same method. Most of those were relaxed by a learned potential and then loosely by DFT, which in a few left the potential's cell as it was.", "In our tests the cohesive energies of 22 transition metals missed by 0.4 eV per atom on average, and a compound carries its elements' errors in proportion.", "The states at the Fermi level are averaged over about 0.1 eV.", "The formation energy is relative to bcc Ba, hcp Mg and fcc Pt."], "values": {"formation_energy_eV_per_atom": -0.724, "energy_above_hull_meV_per_atom": 29, "cohesive_energy_eV_per_atom": 3.87, "band_gap_eV": 0.0, "states_at_fermi_level_per_eV_per_atom": 0.33, "unenhanced_sommerfeld_coefficient_mJ_per_K2_per_mol_of_atoms": 0.78, "density_g_per_cm3": 7.37, "volume_Å3_per_atom": 26.8, "magnetic_order": "none", "formation_energy_with_spin_orbit_eV_per_atom": -0.687, "band_gap_with_spin_orbit_eV": 0.0, "states_at_fermi_level_with_spin_orbit_per_eV_per_atom": 0.35, "dimensions_of_bonding": 3, "is_polar": false, "nearest_neighbours_Å": {"Mg–Pt": 2.71, "Ba–Pt": 3.3}, "neighbours": {"Ba": "5 Pt (3 at 3.30 and 2 at 3.41 Å), 6 Mg at 3.50 to 3.79 Å and 2 Ba at 3.99 Å", "Mg": "4 Pt (1 at 2.71, 2 at 2.75 and 1 at 3.38 Å), 2 Mg at 3.14 Å and 6 Ba at 3.50 to 3.79 Å", "Pt": "4 Mg (1 at 2.71, 2 at 2.75 and 1 at 3.38 Å) and 5 Ba (3 at 3.30 and 2 at 3.41 Å)"}, "lowest_mixture_of_other_formulas": [{"formula": "Ba2Mg12Pt7", "space_group": "P-6", "share_of_atoms": 0.583, "formation_energy_eV_per_atom": -0.741, "structure_is_from": "Alexandria"}, {"formula": "Ba2Pt", "space_group": "R-3m", "share_of_atoms": 0.417, "formation_energy_eV_per_atom": -0.723, "structure_is_from": "Alexandria"}], "energy_above_that_mixture_meV_per_atom": 9}, "structure": {"cell": {"a": 7.826, "b": 4.483, "c": 9.167}, "sites": [["Ba", "4c", 0.0306, 0.25, 0.1782], ["Mg", "4c", 0.1275, 0.25, 0.5507], ["Pt", "4c", 0.2874, 0.25, 0.8927]], "relaxed_in": "r²SCAN", "before_relaxation": {"source": "a calculated one from the Open Quantum Materials Database", "space_group": "Pnma", "cell": {"a": 7.852, "b": 4.515, "c": 9.177}, "sites": [["Ba", "4c", 0.0299, 0.25, 0.179], ["Mg", "4c", 0.1296, 0.25, 0.5523], ["Pt", "4c", 0.2875, 0.25, 0.8935]]}}, "notes_on_the_results": {"notes": ["The crystal lies 29 meV per atom above another structure of this formula, one from OQMD in space group P4/nmm. That structure has a formation energy of −0.753 eV per atom and 27.1 Å³ per atom, and is listed with 6 atoms in its primitive cell. On its own mesh of k-points, that structure's gap is zero in r²SCAN.", "The relaxed crystal is itself among the listed phases, one built by analogy with a form of SrMgPt.", "No lower state came from starting with parallel spins."]}, "run_times": {"relaxation_and_ground_state": ["The learned potential PET-MAD, first guess at the structure, which DFT may not use (12 atoms): 9 s on 4 vCPUs (Intel Xeon).", "Our DFT code, r²SCAN single point, 4 runs (12 atoms): from 15 s (108 k-points, light settings) to 29 s (108 k-points, spin-polarised, light settings) on 4 vCPUs (AMD EPYC), summing to 94 s.", "Our DFT code, r²SCAN single point (12 atoms, 280 k-points): 13 s on 16 vCPUs (AMD EPYC).", "Our DFT code, r²SCAN relaxation, 2 runs (12 atoms): 14 s (128 k-points, 6 steps) and 15 s (280 k-points, 4 steps) on 16 vCPUs (AMD EPYC).", "Our DFT code, r²SCAN single point with band energies (12 atoms, 144 k-points, bands at 137 k-points): 16 s on 16 vCPUs (AMD EPYC).", "Our DFT code, r²SCAN single point with density of states (12 atoms, 72 k-points, 576-point k-mesh for the density of states): 15 s on 16 vCPUs (AMD EPYC).", "Our DFT code, r²SCAN+SOC single point with density of states (12 atoms, 72 k-points, 576-point k-mesh for the density of states): 44 s on 16 vCPUs (AMD EPYC).", "Together these used 38 vCPU-minutes."]}}